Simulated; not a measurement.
{"formula": "Cs8Fe2O7", "space_group": "P2_1/c", "property": "magnetic ordering temperature, exchange couplings and magnons", "method": {"name": "r²SCAN linear response, with a classical Monte Carlo", "program": "The DFT code and UppASD 6.0.2", "known_error": "On insulators it came within a fifth of the measured ordering temperature for 10 of 16 in our first test, but within a quarter for only 3 of 11 in a second, where it gave 0.5 to 5 times the measured one."}, "notes": ["These values belong to the calculated collinear order, which may well not be the real one, and another order would have others.", "The spins are turned slightly, with all the electrons free to relax, and the energy is mapped on E = −Σ J e·e over pairs of unit vectors, so a positive J favours parallel spins.", "The response is on a k-mesh of 24 points, with 352 empty bands and a smearing of 0.05 eV.", "The response leaves out the U with which the crystal was relaxed.", "The model leaves out anisotropy, which can hold a collinear order against a small gain.", "The Curie–Weiss temperature is much rougher than an ordering temperature, and can have the wrong sign where couplings compete.", "A coupling's neighbours are the number of such pairs that an atom of its first site has, on average.", "With the same couplings, quantum spins S would have mean-field and Curie–Weiss temperatures (S + 1)/S times as large as these classical ones.", "For Cr, Mn, Fe and Ni, r²SCAN's couplings are about 1.1 to 1.7 times too strong (judging by Alaei et al., arXiv:2504.15764). Classical spins order too low, which partly hides that in the temperature.", "An element's sites are numbered as they come in the structure.", "The remaining notes are on the crystal's structure and ground state.", "In our tests on oxides, the gap in r²SCAN with a U missed measured ones by 0.5 eV on average, and was about as often too wide as too narrow.", "r²SCAN+U can choose the wrong magnetic order, or give one to a crystal that really has none."], "caution": "Some of these results are doubtful; see the notes after them.", "values": {"neel_temperature_K": null, "mean_field_temperature_K": null, "curie_weiss_temperature_K": -342, "model_keeps_the_order": false, "magnon_bandwidth_meV": null, "mean_spins_with_what_they_induce_μB": {"Fe": 4.88}, "chief_couplings": [{"pair": "Fe–Fe", "distance_Å": 3.94, "neighbours": 1, "spins": "opposed", "J_meV": -87.1}, {"pair": "Fe–Fe", "distance_Å": 6.36, "neighbours": 1, "spins": "opposed", "J_meV": -0.36}, {"pair": "Fe–Fe", "distance_Å": 7.4, "neighbours": 2, "spins": "parallel", "J_meV": -0.16}, {"pair": "Fe–Fe", "distance_Å": 7.4, "neighbours": 2, "spins": "parallel", "J_meV": -0.02}, {"pair": "Fe–Fe", "distance_Å": 8.56, "neighbours": 2, "spins": "opposed", "J_meV": -0.25}]}, "structure": {"cell": {"a": 7.4, "b": 17.992, "c": 7.223, "beta": 119.13}, "sites": [["Cs", "4e", 0.2172, 0.1923, 0.7628], ["Cs", "4e", 0.2298, 0.5074, 0.2674], ["Cs", "4e", 0.246, 0.7142, 0.2905], ["Cs", "4e", 0.3627, 0.0837, 0.3555], ["Fe", "4e", 0.1371, 0.594, 0.6367], ["O", "2a", 0, 0, 0], ["O", "4e", 0.0296, 0.1729, 0.0419], ["O", "4e", 0.1496, 0.6047, 0.904], ["O", "4e", 0.4033, 0.5974, 0.6613]], "relaxed_in": "r²SCAN+U (U = 2.5 eV on Fe)", "starting_structure": "a calculated one from the Materials Project"}, "ground_state": {"method": "r²SCAN+U", "program": "dft", "energy_above_hull_meV_per_atom": 0, "magnetic_order": "antiferromagnetic"}, "notes_on_the_results": {"notes": ["In this calculation it is an insulator. The moments on O2 (0.20 μB), O3 (0.21 μB) and O4 (0.22 μB) count as induced, and not as spins.", "All of one atom's couplings add up to: Fe +87.3 meV. In such a sum each counts as positive where it favours this order. The model fades them out between 7 and 14 Å, and each sum is of the faded ones, though the chief couplings are given whole. In the model, parallel spins lie 88 meV per spin above this order, with the structure held.", "Cooled in UppASD, the model ends in a spiral or canted state, 0.36 meV per spin below this order. That gain is 0.8% of the cooled state's energy. In that state the Fe–Fe pairs at 7.22 Å that are parallel in this order have a mean cosine of −0.98, and the Fe–Fe pairs at 7.40 Å that are parallel in this order have a mean cosine of −0.06.", "In a classical Monte Carlo (UppASD) it is disordered even at a twenty-fifth of the 341 K of mean field, so no ordering temperature or magnons are given. Its couplings of over a twentieth of the strongest join the spins only into small groups."]}, "run_times": {"this_property": ["r²SCAN single point (34 atoms, 20 k-points, spin-polarised, light settings): 27 s on 16 vCPUs (AMD EPYC).", "r²SCAN single point with exchange couplings (34 atoms, 24 k-points, spin-polarised): 6.5 min on 32 vCPUs (AMD EPYC).", "UppASD, classical Heisenberg Monte Carlo temperature scan with the model's ground state (4 spins and 110 couplings per cell, supercells of some thousands of spins): 19 s on 16 vCPUs (AMD EPYC).", "Together these used 3.7 vCPU-hours."]}}